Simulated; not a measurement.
{"formula": "BaSn2O3", "space_group": "C2/c", "property": "self-trapping of a carrier as a small polaron", "of": {"carrier": "electron"}, "method": {"name": "r²SCAN supercell at one k-point, searched from several distortions in PBEsol, with the carrier's self-interaction avoided by taking its energy from an orbital of the distorted, neutral cell and its forces from a run with a twentieth of it", "program": "VASP 6.6.1, with our DFT code for the permittivities", "known_error": "In 34 cases in oxides and halides, of which only three were free holes, it agreed with measurement on whether a carrier traps itself."}, "notes": ["A starting distortion around a single atom was calculated for Sn, and for no other element.", "The values leave out spin–orbit coupling.", "The remaining notes are on the crystal's structure and ground state.", "The gap in r²SCAN is typically 20 to 30% too narrow, by our tests."], "structure": {"cell": {"a": 5.69, "b": 10.822, "c": 8.15, "beta": 90.79}, "sites": [["Ba", "4e", 0, 0.0126, 0.25], ["Sn", "8f", 0.0063, 0.3238, 0.5065], ["O", "4e", 0, 0.6283, 0.25], ["O", "8f", 0.1341, 0.1419, 0.5191]], "relaxed_in": "r²SCAN", "starting_structure": "a calculated one from the Open Quantum Materials Database"}, "values": {"trapping_energy_eV": 0.0}, "ground_state": {"method": "r²SCAN", "program": "our DFT code", "energy_above_hull_meV_per_atom": 83, "magnetic_order": "none"}, "notes_on_the_results": {"notes": ["The supercell has 48 atoms, and its images lie 10.2 Å apart. In that cell, at one mean-value k-point, away from Γ, VASP relaxed four starting distortions with PBEsol, in which none bound the electron, and then the likeliest of them with r²SCAN. In r²SCAN, at that k-point, the undistorted cell's lowest empty orbital is 73% on Sn and 24% on O, counting only what lies within spheres about the atoms, which would miss much of it if it is s-like.", "No self-trapped electron was found. From the likeliest starting structure it spread too far to count as localised in both functionals, even when the forces that it exerts on the atoms were artificially increased. So the trapping energy is given as 0. A large polaron, wider than the cell, isn't ruled out.", "The remaining notes are on the crystal's structure and ground state.", "The crystal's relaxation began in space group P-1 with 12 atoms in the primitive cell, and ended within 0.03 Å of the higher symmetry of space group C2/c."]}, "run_times": {"this_property": ["Our DFT code, r²SCAN single point (12 atoms, 48 k-points): 12 s on 4 vCPUs (AMD EPYC).", "Our DFT code, r²SCAN single point (12 atoms, 168 k-points): 12 s on 16 vCPUs (AMD EPYC).", "Our DFT code, r²SCAN DFPT Γ-point phonons, permittivity and Born charges with their ground state (12 atoms, 75 k-points, further k-points of its own for the field's response): 69 s on 16 vCPUs (AMD EPYC).", "Our DFT code, r²SCAN DFPT Γ-point phonons with their ground state (12 atoms, 252 k-points): 1.8 min on 16 vCPUs (AMD EPYC).", "pydefect, finite-size charge corrections: 2 s on 4 vCPUs (AMD EPYC)."]}}